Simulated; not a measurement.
{"formula": "Sc4GeTe3", "space_group": "I4/mmm", "property": "surface energy and work function", "of": {"face": "(1 0 1)", "termination": "half a plane of ScTe, with Te at 1.30 Å beneath it as cut"}, "method": {"name": "r²SCAN on a slab", "program": "dft", "known_error": "In our r²SCAN tests, work functions were 0.2 eV too low on average and up to 0.7 (37 faces of 16 crystals), and five elements' mean surface energies within 21% of measurement; compounds' are untested."}, "notes": ["The surface stress is rough: in our test on one face of a metal, it went from 0.8 to 1.9 N/m with the mesh and the thickness.", "The cut leaves half of one plane on each side, and a face that ends in a whole plane can have very different values.", "The cut breaks 13.2 Sc–Te (2.89 to 3.23 Å) and 2.6 Sc–Ge (2.89 Å) bonds per nm², for the two new faces together.", "The slab is bare and stoichiometric. A learned potential (PET-OMat) chose its cut and starting positions, from which r²SCAN relaxed it. A reconstruction may have been missed, and no other thickness was tried.", "The values leave out spin–orbit coupling."], "caution": "The crystal's structure or ground state is in some doubt; see the notes after the results.", "values": {"surface_energy_J_per_m2": 0.62, "work_function_eV": 3.38, "tensile_surface_stress_averaged_over_directions_N_per_m": 1.2, "outer_atoms_move_out_from_slab_middle_A": {"Sc": -0.5, "Te": 0.16}}, "structure": {"cell": {"a": 5.779, "c": 11.743}, "sites": [["Sc", "4c", 0, 0.5, 0], ["Sc", "4e", 0, 0, 0.2252], ["Ge", "2a", 0, 0, 0], ["Te", "2b", 0, 0, 0.5], ["Te", "4d", 0, 0.5, 0.25]], "relaxed_in": "r²SCAN", "starting_structure": "a calculated one from the Alexandria database", "slab": {"atoms": 48, "thickness_A": 15.6, "surface_cell": {"a": 5.78, "b": 13.09, "gamma": 90.0}}}, "ground_state": {"method": "r²SCAN", "program": "dft", "energy_above_hull_meV_per_atom": 49, "magnetic_order": "none"}, "notes_on_the_results": {"notes": ["Another cut of this face gives 0.63 J/m², as the mean of its two sides.", "The remaining notes are on the crystal's structure and ground state.", "Another structure of this formula, one from Alexandria in space group Cmmm, lies 34 meV per atom below the crystal."]}, "run_times": {"this_property": ["The learned potential PET-OMat, first guess at the structure, which DFT may not use (8 atoms): 9 s on 4 vCPUs (AMD EPYC).", "The learned potential PET-OMat, screening and relaxations of candidate slabs, 3 runs (at most 112 atoms): from 45 s (1 face) to 3.5 min (12 faces) on 16 vCPUs (AMD EPYC), summing to 5.0 min.", "r²SCAN relaxation in a fixed cell, 4 runs (cell with vacuum): from 29 s (24 atoms, 49 k-points, 5 steps) to 2.0 min (48 atoms, 21 k-points, 5 steps) on 16 vCPUs, summing to 3.9 min.", "r²SCAN single point, 7 runs: from 20 s (32 atoms, 50 k-points, cell with vacuum) to 69 s (48 atoms, 50 k-points, cell with vacuum) on 16 vCPUs, summing to 4.6 min.", "r²SCAN single point (8 atoms, 1,200 k-points): 90 s on 4 vCPUs (Intel Xeon).", "Together these used 3.7 vCPU-hours.", "These runs were for 4 cuts of its faces together."]}}